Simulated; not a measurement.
{"material": "amorphous In₁₁Te₈₉", "nominal_atomic_percent": {"In": 11.0, "Te": 89.0}, "how_its_cells_were_made": "A learned potential (a NEP) cooled 6 melts of about 100 atoms (starting temperature 1200 K) at 0.7 to 2.1 K/ps, under 0.3 GPa, and another, PET-MAD, annealed them. VASP, in r²SCAN+rVV10 without spin, then relaxed each glass's atoms and volume at 0 K. The melts were cooled under a load, which was chosen to bring six trial glasses near their measured densities. So fast a quench leaves more disorder than a real glass has, and the composition may really crystallise or unmix.", "cell": "Number 1 of 6. One cell's values scatter about the glass's.", "atoms_in_the_cell": {"In": 12, "Te": 92}, "structure": {"method": "A learned potential's quench, last relaxed in r²SCAN+rVV10 by our DFT code.", "cubic_cell_side_angstrom": 15.572, "positions_angstrom": {"In": [[2.4, 5.56, 0.27], [3.19, 2.32, 14.17], [8.14, 13.83, 6.6], [11.93, 11.96, 5.3], [1.71, 8.24, 9.17], [9.03, 8.47, 3.03], [3.82, 14.58, 10.69], [3.92, 14.91, 6.4], [14.88, 5.08, 10.48], [15.35, 1.33, 8.17], [1.88, 4.4, 7.78], [2.2, 9.56, 4.9]], "Te": [[9.12, 12.34, 4.34], [14.02, 14.46, 8.94], [4.29, 5.52, 8.6], [8.53, 3.35, 15.1], [6.23, 0.05, 9.27], [0.45, 12.45, 6.56], [8.12, 13.76, 11.0], [11.37, 11.49, 0.28], [5.41, 11.67, 13.68], [10.94, 5.83, 9.91], [5.37, 1.66, 6.83], [2.42, 6.78, 4.47], [11.76, 4.57, 3.75], [9.3, 13.4, 0.23], [8.01, 0.78, 5.15], [7.03, 7.47, 9.91], [10.03, 14.0, 8.65], [7.73, 4.72, 6.79], [8.47, 4.35, 10.16], [9.81, 2.94, 6.36], [11.33, 0.23, 15.13], [2.7, 9.03, 13.42], [1.75, 13.86, 14.37], [9.2, 0.73, 12.03], [13.76, 0.38, 0.79], [11.91, 7.02, 5.28], [3.42, 7.3, 11.17], [3.91, 11.73, 10.96], [1.12, 2.89, 10.16], [5.9, 14.44, 13.48], [13.21, 11.56, 12.09], [12.71, 12.91, 2.7], [14.35, 10.25, 15.51], [5.67, 12.81, 7.25], [8.42, 5.78, 2.55], [15.08, 10.09, 5.39], [8.01, 9.13, 0.45], [4.34, 7.76, 15.32], [0.64, 4.3, 2.18], [9.91, 5.45, 13.85], [10.86, 6.96, 0.44], [3.02, 14.44, 3.75], [6.42, 4.96, 4.33], [4.96, 7.31, 6.34], [10.77, 8.23, 11.9], [1.6, 1.78, 1.11], [15.43, 6.4, 7.97], [10.61, 10.94, 13.02], [5.46, 2.63, 10.37], [2.03, 14.73, 8.42], [12.24, 15.44, 10.89], [0.18, 10.61, 9.34], [12.48, 3.63, 11.12], [1.07, 11.6, 11.77], [9.7, 10.6, 8.55], [6.11, 1.29, 1.78], [10.03, 2.01, 1.37], [9.18, 7.81, 8.15], [12.25, 10.1, 7.37], [10.43, 15.17, 3.96], [9.52, 1.81, 9.45], [0.28, 14.24, 4.35], [6.98, 11.66, 0.73], [4.06, 14.91, 15.56], [2.5, 10.16, 1.88], [1.4, 2.36, 5.92], [3.82, 2.41, 2.9], [13.39, 14.19, 13.06], [7.86, 9.77, 5.3], [4.94, 4.25, 0.67], [5.62, 5.76, 13.86], [3.64, 9.53, 7.47], [6.78, 11.14, 9.87], [14.96, 7.16, 12.35], [13.14, 3.02, 7.35], [14.94, 2.19, 14.45], [7.25, 9.38, 11.98], [13.0, 5.3, 1.31], [14.43, 3.44, 4.9], [15.3, 11.96, 2.0], [4.14, 11.63, 3.92], [11.83, 8.81, 3.2], [5.83, 2.28, 13.05], [1.61, 4.54, 13.37], [12.68, 3.91, 14.02], [0.58, 8.13, 0.66], [5.61, 9.04, 3.79], [13.26, 8.61, 10.74], [6.39, 14.55, 3.25], [12.06, 14.69, 6.46], [1.79, 0.22, 12.39], [15.45, 7.07, 3.23]]}}, "density": {"method": "The volume that VASP's r²SCAN+rVV10 gave after the learned potential's quench.", "known_error": "It was about 4% under the measured density in 32 chalcogenide glasses and films.", "g_per_cm3": 5.77}, "thermal_conductivity": {"method": "Calculated by the harmonic theory of Allen and Feldman, in r²SCAN+rVV10 without spin, by our plane-wave PAW DFT code. That relaxed the cell's atoms again at its volume, to 0.003 eV/Å, and found its force constants by perturbation theory, at 300 eV and Γ. They were interpolated to 4×4×4 wavevectors, with the long-ranged forces of the Born charges. A mode's diffusivity sums its couplings to the others by the heat flux, and we gave that sum's delta function a Gaussian's standard deviation of 0.25 meV, which is four spacings of the lower half of the modes. The modes have Bose–Einstein statistics, and the structure is frozen at every temperature. Anharmonicity, the long free paths of sound waves, any electrons' heat and a film's interfaces are left out.", "known_error": "It usually reads low, and it failed its check on changes. For about 35 chalcogenide glasses and films at room temperature, it gave a median of about 0.75 of the measured value, and 0.6 to 1.15 for eight in ten. Most bulk selenides read about 0.7, as did Ge₂Sb₂Te₅, the best-measured film, while one laboratory's films and two Te-rich glasses mostly read high. It followed the changes among bulk Ge–Ga–Se glasses, but among like tellurides it did worse than assuming none. Other temperatures are unchecked, and many such glasses soften or crystallise below 600 K.", "cautions": ["Some of these results are doubtful; see the notes after them."], "at_300_k_w_per_m_k": 0.139, "along_x_y_and_z_at_300_k_w_per_m_k": [0.146, 0.149, 0.121], "by_temperature_w_per_m_k": {"100 K": 0.131, "150 K": 0.136, "200 K": 0.137, "250 K": 0.138, "300 K": 0.139, "400 K": 0.139, "500 K": 0.139, "600 K": 0.14}, "notes_on_the_results": {"cautions": ["In this cell, some interpolated modes away from Γ are imaginary, and are left out."]}}, "dielectric_response": {"method": "Perturbation theory in r²SCAN+rVV10 by our DFT code, on one shifted k-point, with the ions' part from the harmonic modes at Γ. One soft mode can dominate that part in a cell.", "known_error": "These weren't checked against measurements, and defect levels in a quenched cell's gap can inflate them. In 99 chalcogenide cells the electronic constant was a median 6% above that of a method in VASP, and the static one 9%. In this cell, the program warned that the k-points may be too few for this response.", "electronic_dielectric_constant": 20.3, "static_dielectric_constant": 53.5, "mean_born_charges_e": {"In": 3.06, "Te": -0.4}}, "notes_on_the_results": {"remarks": ["1 of the 6 melts showed Bragg peaks at first, and ended amorphous only when cooled again, faster."]}, "run_times": ["r²SCAN+rVV10 relaxation, perturbation theory with a field and Allen–Feldman sums in our DFT code (104 atoms): 4,091 s on 16 vCPUs (AMD EPYC)."]}